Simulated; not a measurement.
{"formula": "Mg3HgSe4", "space_group": "Pmn2_1", "property": "point defect", "of": {"defect": "Li on Mg's site", "site": ["Mg", "4b", 0.2496, 0.3337, 0.4996]}, "method": {"name": "r²SCAN+rVV10 supercell at one k-point, searched from several starting structures in PBEsol, corrected for its size, and set against HSE06's band edges", "program": "VASP 6.6.1, with our DFT code for the band edges and the permittivity, and pydefect 0.10.1 for the correction", "known_error": "Twenty-four acceptors' levels were 0.26 eV from measured ones on average, and mostly too deep, and localised holes were up to 0.8 eV too deep; formation energies were 0.5 eV off for Schottky and Frenkel pairs, nearly all in halides, and a like calculation of neutral oxygen vacancies was 0.8 eV off."}, "notes": ["Charges from +3 to −1 were calculated, in a supercell of 48 atoms whose images lie 10.1 Å apart. There, at one mean-value k-point, away from Γ, VASP relaxed 16 defect structures with PBEsol, and then, with r²SCAN+rVV10, the best at each charge that the defect held. A relaxation stops, often at its first step in the second functional, once it is predicted to gain under 4 meV more in the first or 8 meV in the second, and that gain is counted. One that runs out of steps may have up to 50 meV left. The size correction (after Kumagai and Oba) uses a static permittivity of 8.5 to 9.2 by axis. Of two sites it is on the one that is lowest at a charge of −1, by 0.00 eV in PBEsol. Its other charges were started only there, and on another site its levels may differ.", "The remaining notes are on the crystal's structure and ground state.", "The gap in r²SCAN+rVV10 is typically 20 to 30% too narrow, by our tests."], "caution": "Some of these results are doubtful; see the notes after them.", "values": {"host_band_gap_eV": 2.57, "stable_charges": [0, -1], "further_charges_may_be_stable": true, "transition_levels": [{"charges": "0/-1", "above_valence_band_eV": 0.59, "below_conduction_band_eV": 1.98, "kind": "hole localised at the defect"}], "formation_energy_with_fermi_level_at_valence_band_top_eV": {"+1": 1.15, "0": 1.06, "-1": 1.65}, "formation_energy_with_fermi_level_in_mid_gap_eV": 0.37, "growth_for_these_energies": {"favours_the_defect": "most", "chemical_potentials_from_elements_at_0_K_eV": {"Li": -2.1, "Mg": -2.88}, "in_equilibrium_with": ["the phases into which the crystal would decompose, in its place", "solid MgSe from the Materials Project", "solid Li₂Se from the Materials Project", "solid MgSe₂ from the Materials Project"]}, "unpaired_electrons": {"0": 1, "-1": 0}, "capture_of_a_carrier": {"charge_before": 0, "captures": "electron", "zero_phonon_line_eV": 1.98, "relaxation_energy_eV": 0.59, "mean_phonon_energy_meV": 25, "huang_rhys_factor": 24.0, "classical_barrier_to_nonradiative_capture_eV": 0.8, "emission_peak_if_radiative_eV": 1.38, "emission_width_at_300_K_eV": 0.43}}, "structure": {"cell": {"a": 8.466, "b": 7.33, "c": 6.896}, "sites": [["Mg", "2a", 0, 0.1674, 0], ["Mg", "4b", 0.2496, 0.3337, 0.4996], ["Hg", "2a", 0, 0.833, 0.5028], ["Se", "2a", 0, 0.1767, 0.372], ["Se", "2a", 0, 0.8342, 0.8905], ["Se", "4b", 0.2425, 0.3378, 0.8718]], "relaxed_in": "r²SCAN+rVV10", "starting_structure": "a calculated one from the Alexandria database"}, "ground_state": {"method": "r²SCAN+rVV10", "program": "our DFT code", "energy_above_hull_meV_per_atom": 30, "magnetic_order": "none"}, "notes_on_the_results": {"notes": ["Aligned by the mean electrostatic potential, HSE06's valence-band top lies 0.31 eV below r²SCAN+rVV10's, and its conduction-band bottom 0.17 eV above r²SCAN+rVV10's, whose gap is 2.09 eV with the supercell's settings. These values leave out spin–orbit coupling, which narrows the ground state's gap by 0.10 eV. Unless it is said below, a deep level stays put while those edges move, so its depth changes by that edge's shift.", "At the level (0/−1) the hole is localised on a single Se (one with 1 Hg, 1 Li and 2 Mg neighbours). Its energy is taken from the orbital that it empties, in the distorted cell with that orbital filled, since r²SCAN would spread it out, and moves with the valence-band top from r²SCAN to HSE06. It isn't known whether the defect can turn positive, since no starting structure put a second hole into the first one's distortion.", "At a charge of −1, it has 4 Se at 2.51 Å, where Mg had 4 Se at 2.56 Å. At a charge of 0 the defect has the localised hole. 68% of its orbital is on one Se, with 6% on another Se nearby. The first Se's bond to Li, of 2.51 Å, lengthens by 0.49 Å, its 2 bonds to Mg, of 2.54 Å, lengthen by 0.07 Å, and its bond to Hg, of 2.63 Å, lengthens by 0.19 Å. The Se moves 0.36 Å relative to those neighbours.", "At a charge of +1 it or the atoms near it can rearrange, but the best such structure that was found misses being stable by 0.09 eV where it comes nearest: it has 4 Se at 2.40 to 2.57 Å, where Mg had 4 Se at 2.56 Å, and lies 0.6 Å off the site, and 2 Se atoms have moved 1.0 Å off their sites, and two Se have formed a bond of 2.41 Å.", "These energies put the crystal 30 meV per atom above its competing phases of other formulas, which is within the functional's error, so it is taken as level with them, which narrows the chemical potentials' range or fixes them.", "At a charge of 0 the defect can capture an electron from the conduction-band bottom, which frees 1.98 eV. The atoms then move, by 6.8 amu^½ Å in mass-weighted distance, and give 0.59 eV to phonons, so the emission peaks at 1.38 eV. Of that relaxation, 0.12 eV is the correction for the cell's size, mostly for the ions' polarisation beyond it. The motion and its forces are only those within the cell. By the forces that set off that motion, the phonons' mean energy is 25 meV, and so the Huang–Rhys factor is 24. That makes the band 0.29 eV wide at half its height in the cold, and 0.43 eV at 300 K. The two states' parabolas cross 0.80 eV up, which is the classical barrier to capture without light. Any error in HSE06's gap passes into these energies. Stiff modes rule the phonons' mean energy, so the Huang–Rhys factor is a lower bound. In our tests in GaN, this method's emission peaks were 0.15 to 0.9 eV too low.", "With the Fermi level less than 0.92 eV below the conduction-band bottom its energy is below zero, so it would form until it had pushed the Fermi level back.", "Only the nearest neighbours are listed, so longer bonds may be left out. HSE06 often makes so wide a gap too narrow, by a few tenths of an eV or, in the widest, by over 2 eV, so levels may lie further from one edge or both than is given, and one just inside the true gap may be missed. The edges' error also passes into the formation energies of charged states, and of those with a shallow or localised carrier."]}, "run_times": {"this_property": ["Our DFT code, r²SCAN single point, 2 runs (16 atoms): 12 s (24 k-points) and 42 s (96 k-points) on 4 vCPUs (AMD EPYC).", "Our DFT code, r²SCAN single point with band energies (16 atoms, 24 k-points, bands at 54 k-points): 20 s on 16 vCPUs (AMD EPYC).", "Our DFT code, r²SCAN single point with band energies, 2 runs (16 atoms): 24 s (24 k-points, bands at 9 k-points) and 34 s (54 k-points, bands at 4 k-points) on 4 vCPUs (AMD EPYC).", "Our DFT code, HSE06 single point with band energies (16 atoms, 36 k-points, bands at 1 k-point): 3.1 min on 16 vCPUs (AMD EPYC).", "Our DFT code, r²SCAN DFPT Γ-point phonons, permittivity and Born charges with their ground state (16 atoms, 36 k-points, further k-points of its own for the field's response): 2.1 min on 16 vCPUs (AMD EPYC).", "pydefect, finite-size charge corrections, 21 runs: 2 to 5 s each on 4 vCPUs, summing to 58 s.", "Its runs, timed or not, include those on the perfect crystal, and any on an element, but not those behind its hull of competing phases."]}}